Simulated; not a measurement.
{"formula": "PdSiSe3", "space_group": "C2/m", "property": "Seebeck coefficient against doping and temperature", "of": {"carriers": "holes"}, "method": {"name": "Boltzmann equation at a constant relaxation time, on r²SCAN's bands with spin–orbit coupling and without rVV10", "program": "The DFT code and BoltzTraP2 26.3.1", "known_error": "In our only tests with gaps over 1 eV in r²SCAN, on three oxides and TiCoSb, whose gaps reach 2.2 eV, it fell short of all 14 measured coefficients, typically by a third. Our checks add no k-points between the lines that a note describes, so a value can occasionally be off by several times what they show, above all where many bands cross near an edge, as in a supercell."}, "notes": ["Each mass is that of one parabolic band with as many holes and the same conductivity or Seebeck coefficient. Those are of the holes alone, and count the undoped crystal's own among them.", "The values without an axis are for grains of all orientations side by side. In so low a symmetry the axes are the conductivity's principal ones, which are found anew at each doping and temperature.", "While one sign of carrier conducts, the coefficient depends on how the relaxation time changes with energy, and not on its length. The second set of values has scattering in proportion to the density of states, which in doped crystals missed measurements by more, nearly always falling short, and sometimes had the wrong sign.", "Doping only moves the Fermi level in the static crystal's bands, which is crude at 10²¹ per cm³. Phonon drag and polarons are left out, and whether the crystal can be so doped or so heated isn't calculated.", "The remaining notes are on the crystal's structure and ground state.", "The gap in r²SCAN+rVV10 is typically 20 to 30% too narrow, by our tests."], "caution": "Some of these results are doubtful; see the notes after them.", "structure": {"cell": {"a": 14.611, "b": 3.579, "c": 9.483, "beta": 105.62}, "sites": [["Pd", "4i", 0.1099, 0, 0.4717], ["Si", "4i", 0.4145, 0, 0.1965], ["Se", "4i", 0.1286, 0, 0.9604], ["Se", "4i", 0.321, 0, 0.3548], ["Se", "4i", 0.4242, 0, 0.7116]], "relaxed_in": "r²SCAN+rVV10", "starting_structure": "a calculated one from the Alexandria database"}, "values": {"net_doping_per_cm3": [1e+18, 1e+19, 1e+20, 1e+21], "seebeck_coefficient_microvolt_per_K": {"300 K": [597, 401, 224, 110], "600 K": [739, 541, 347, 172], "900 K": [490, 594, 401, 211]}, "seebeck_coefficient_with_scattering_by_density_of_states_microvolt_per_K": {"300 K": [512, 314, 123, 4], "600 K": [628, 431, 236, 81], "900 K": [-83, 492, 314, 142]}, "seebeck_coefficient_by_axis_microvolt_per_K": {"best conducting": {"300 K": [575, 380, 209, 95], "600 K": [718, 520, 326, 147], "900 K": [null, 567, 373, 249]}, "second": {"300 K": [618, 421, 231, 107], "600 K": [731, 533, 338, null], "900 K": [null, 632, 441, 181]}, "third": {"300 K": [615, 419, 245, 137], "600 K": [780, 582, 388, null], "900 K": [696, 585, 389, 198]}}, "conductivity_over_relaxation_time_1e18_per_ohm_m_s": {"300 K": [0.019, 0.19, 1.8, 13], "600 K": [0.012, 0.12, 1.2, 10], "900 K": [0.012, 0.095, 0.94, 8.5]}, "conductivity_over_relaxation_time_by_axis_1e18_per_ohm_m_s": {"best conducting": {"300 K": [0.027, 0.27, 2.4, 17], "600 K": [0.015, 0.15, 1.5, 12], "900 K": [0.013, 0.1, 1.0, 9.2]}, "second": {"300 K": [0.018, 0.18, 1.8, 12], "600 K": [0.012, 0.12, 1.1, 9.4], "900 K": [0.013, 0.094, 0.94, 8.8]}, "third": {"300 K": [0.012, 0.12, 1.1, 9.8], "600 K": [0.01, 0.1, 0.99, 9.4], "900 K": [0.0098, 0.087, 0.86, 7.6]}}, "undoped_seebeck_coefficient_microvolt_per_K": {"600 K": -634, "900 K": -450}, "undoped_seebeck_coefficient_with_scattering_by_density_of_states_microvolt_per_K": {"600 K": -907, "900 K": -615}, "undoped_seebeck_coefficient_by_axis_microvolt_per_K": {"best conducting": {"600 K": -830, "900 K": -574}, "second": {"600 K": -647, "900 K": -461}, "third": {"600 K": 114, "900 K": 129}}, "undoped_conductivity_over_relaxation_time_1e18_per_ohm_m_s": {"600 K": 0.00016, "900 K": 0.012}, "undoped_conductivity_over_relaxation_time_by_axis_1e18_per_ohm_m_s": {"best conducting": {"600 K": 0.00022, "900 K": 0.018}, "second": {"600 K": 0.0002, "900 K": 0.014}, "third": {"600 K": 6e-05, "900 K": 0.004}}, "undoped_carriers_of_each_sign_per_cm3": {"600 K": 2500000000000000.0, "900 K": 2.4e+17}, "fermi_level_below_the_valence_band_top_eV": {"300 K": [-0.11, -0.05, 0.02, 0.11], "600 K": [-0.31, -0.19, -0.07, 0.07], "900 K": [-0.52, -0.35, -0.17, 0.02]}, "conductivity_mass_in_electron_masses": {"300 K": [1.5, 1.5, 1.6, 2.2], "600 K": [2.3, 2.3, 2.3, 2.8], "900 K": [3.0, 3.0, 3.0, 3.3]}, "seebeck_mass_in_electron_masses": {"300 K": [2.2, 2.3, 2.5, 4.0], "600 K": [3.4, 3.4, 3.4, 3.8], "900 K": [3.5, 3.5, 3.5, 3.5]}, "highest_power_factor_over_relaxation_time_1e10_W_per_m_K2_s": {"300 K": 16, "600 K": 30, "900 K": 38}, "doping_at_that_power_factor_per_cm3": {"300 K": 8e+20, "600 K": 1e+21, "900 K": 1e+21}, "seebeck_coefficient_at_that_power_factor_microvolt_per_K": {"300 K": 119, "600 K": 172, "900 K": 211}, "gap_of_these_bands_eV": 1.14}, "ground_state": {"method": "r²SCAN+rVV10", "program": "dft", "energy_above_hull_meV_per_atom": 0, "magnetic_order": "none"}, "notes_on_the_results": {"notes": ["The undoped crystal's own electrons and holes change the coefficient by 10 μV/K or more up to 10¹⁸ per cm³ at 900 K, and the second set's often at heavier doping and lower temperature too. Those values hang on the gap, and on giving electrons and holes the same relaxation time. r²SCAN usually makes a gap too narrow.", "The bands have a gap of 1.14 eV, against a gap of 1.15 eV without spin–orbit coupling.", "Within 0.3 eV of their top, the valence bands have maxima at the zone-boundary point k = (0, 0, 0.5) (one valley), at a point near k = (0.59, 0.2, −0.27) (4 valleys, 0.08 eV lower) and at the zone-boundary point k = (0, 0, 0.5) (one valley, 0.16 eV lower). Here k is in the reciprocal axes of the conventional cell. Valleys with a barrier of under 15 meV between them count as one. Where two bands cross, the interpolation can make the crossing look like a valley.", "The sums count the calculated bands' states within 1.2 eV of the band edges, with BoltzTraP2's limit on the Fermi function's argument (fd._FD_XMAX) set to 60. For the second set, our script finds the mean squared velocity at each energy in bins of 0.005 meV, on up to eight randomly shifted k-meshes.", "BoltzTraP2 interpolated the bands from 1,957 k-points that symmetry leaves distinct, and misses further points near the edges by about 1 meV. The crystal's lattice planes lie up to 9.1 Å apart, so each k-point near a band edge was put on a line of 16 across the zone, at right angles to those planes. As a check, the sums were repeated with lines of half as many, and with a Fourier series that is smoother from one line to the next, each time with other random shifts. That changes the given tables of Seebeck coefficients and conductivities by 4% or less, with a coefficient's size taken as at least 86 μV/K and at most 500. Any that it changes by over 5%, or doesn't give, is null, as is an axis's coefficient wherever its conductivity is. So is any mass or power factor that rests on one, or itself changes by over 10%, or whose best doping isn't settled.", "The undoped values hang on the gap, and the coefficient above all on the assumption that electrons and holes have the same relaxation time. At 600 K they hold only for a perfect crystal, since a real one's defects can outnumber so few carriers. At 300 K so few carriers cross the gap that they aren't given.", "The highest power factor is sought among the dopings of 10¹⁷ to 10²¹ per cm³ that give the coefficient the carriers' own sign, and leave the Fermi level within 0.5 eV of the gap. At 600 and 900 K it is still rising at one of those limits.", "The remaining notes are on the crystal's structure and ground state.", "The crystal's relaxation moved far from the starting structure."]}, "run_times": {"this_property": ["r²SCAN single point, 2 runs (10 atoms): 13 s (60 k-points) and 28 s (180 k-points) on 4 vCPUs (AMD EPYC).", "r²SCAN single point with band energies (10 atoms, 60 k-points, bands at 89 k-points): 10 s on 16 vCPUs (AMD EPYC).", "r²SCAN single point with band energies, 3 runs (10 atoms, 60 k-points): from 11 s (bands at 15 k-points) to 17 s (bands at 41 k-points) on 4 vCPUs (AMD EPYC), summing to 44 s.", "r²SCAN+SOC single point with band energies, 3 runs (10 atoms, 60 k-points): from 49 s (bands at 130 k-points) to 1.9 min (bands at 225 k-points) on 16 vCPUs (Intel Xeon), summing to 3.8 min.", "r²SCAN+SOC single point with band energies, 7 runs (10 atoms, 60 k-points): from 69 s (bands at 228 k-points) to 2.4 min (bands at 227 k-points) on 16 vCPUs (Intel Xeon), summing to 12 min.", "BoltzTraP2, band interpolation and Boltzmann transport, 3 runs (10 atoms, 10 bands): from 42 s (989 irreducible k-points) to 64 s (1,957 irreducible k-points) on 4 vCPUs (AMD EPYC), summing to 2.7 min.", "BoltzTraP2, band interpolation and search for valleys (10 atoms, 10 bands, 371 irreducible k-points): 4 s on 4 vCPUs (AMD EPYC).", "Together these used 4.6 vCPU-hours."]}}